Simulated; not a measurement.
{"formula": "MnTiO3", "space_group": "R-3", "property": "relaxed structure and ground state", "method": {"name": "r²SCAN+D4", "program": "dft", "in_general": "The crystal is relaxed with density functional theory in a plane-wave PAW code, using r²SCAN+D4, with spin. That is r²SCAN, a meta-GGA functional, with the D4 correction for dispersion forces. DFT starts from a learned potential's guess (PET-MAD or PET-OMat) where that lies near the starting structure, and from the starting structure too where the guess goes far. A few collinear magnetic orders are tried wherever a moment survives, and the relaxation keeps the starting symmetry unless such an order lowers it. All this is at 0 K, for perfectly ordered crystals, without zero-point energy, spin–orbit coupling or a Hubbard U. D4 adds an attraction between pairs of atoms, whose strength goes by their elements, their numbers of neighbours and their estimated charges, and a term for triples. For many elements the pairs' strength can change abruptly with the number of neighbours, which put steps of up to 40 meV per atom in the energies of their measured crystals as we scaled the cells. Such steps turned up with Be, Na, Mg, K, Ca, Cr, Mn, Fe, Co, Ni, Rb, Sr, Tc, Ru, Pd, In, Sn, Cs, Ba, Eu, Re, Os, Tl and Pb, though seldom with some of them. Smaller ones, of up to about 7 meV per atom, also turned up with some of the other elements, most often Mo and W."}, "notes": ["The dispersion term of r²SCAN+D4 can change abruptly with an atom's number of neighbours. As we scaled measured crystals' cells, this put steps of up to 36 meV per atom in the energies of some with Mn. We didn't check this crystal or its elements' references for such a step. One could make its cell and energy wrong."], "structure": {"cell": {"a": 5.107, "c": 14.163}, "sites": [["Mn", "6c", 0, 0, 0.1417], ["Ti", "6c", 0, 0, 0.3532], ["O", "18f", 0.0153, 0.3746, 0.922]], "relaxed_in": "r²SCAN+D4", "starting_structure": "a measured one from the Crystallography Open Database", "before_relaxation": {"space_group": "R-3", "cell": {"a": 5.139, "c": 14.286}, "sites": [["Mn", "6c", 0, 0, 0.1398], ["Ti", "6c", 0, 0, 0.3522], ["O", "18f", 0.0133, 0.3759, 0.9241]]}}, "values": {"volume_Å3_per_atom": 10.66, "density_g_per_cm3": 4.7, "formation_energy_eV_per_atom": -2.887, "band_gap_eV": 1.9, "least_direct_gap_eV": 1.97, "magnetic_order": "antiferromagnetic", "net_spin_moment_μB_per_formula_unit": 0.0, "largest_atomic_spin_moment_μB": 4.04}, "measured": ["Measured at an unlisted temperature: a = 5.139 Å and c = 14.286 Å (Liferovich and Mitchell, Physics and Chemistry of Minerals, 2005; COD 9007384). The relaxed volume is 2.1% smaller. In the measured cell, the relaxed fractional coordinates put every atom within 0.04 Å of its measured place."], "notes_on_the_results": {"notes": ["Relaxed MnTiO₃: space group R-3, 10 atoms in the primitive cell, 10.66 Å³ per atom, 4.70 g/cm³", "Neighbours: Mn has 6 O (3 at 2.08 and 3 at 2.24 Å) [MnO₆ octahedron, angles 74 to 103°]. Ti has 6 O (3 at 1.88 and 3 at 2.09 Å) [TiO₆ octahedron, uneven bonds, angles 81 to 102°]. O has 2 Ti at 1.88 and 2.09 Å and 2 Mn at 2.08 and 2.24 Å. The shortest Mn–Ti distance is 2.99 Å, Ti–Ti 3.00 Å and Mn–Mn 3.03 Å.", "Formation energy: −2.887 eV per atom, from antiferromagnetic δ-Mn (space group Im-3m, not its usual form), ω-Ti (space group P6/mmm; r²SCAN+D4 puts this form 18 meV per atom lower than hcp Ti) and O₂ molecules.", "Magnetism: antiferromagnetic, with no net moment. Spins are opposed in all of the Mn–Mn pairs at 3.03 Å and in all at 4.01 Å. The spins form alternating (012) layers, 1.6 to 2.1 Å apart. The moments within atomic spheres, whose radii are about 0.4 of each atom's shortest bond and so grow with it, are Mn ±4.04 μB.", "This is the lowest state found from eight collinear starts. On the structure relaxed from parallel spins, rougher runs with fewer k-points give the states these energies in meV per Mn, by the share of Mn–Mn pairs that are opposed: this order (all at 3.05 Å and all at 3.95 Å), −45; all at 3.05 Å and none at 3.95 Å, −43; 2/3 at 3.05 Å and none at 3.95 Å, −35; 2/3 at 3.05 Å and all at 3.95 Å, −31; parallel, 0. With each relaxed and with the full k-points, this state lies 47 meV per Mn below parallel spins. The list leaves out further states, from −21 up.", "Band gap (r²SCAN+D4): 1.90 eV, indirect, from a point near k = (0.42, −0.04, 0.77) to a point near k = (0.09, 0.4, 0.7). The least direct gap is 1.97 eV, at a point near k = (0.11, 0.39, 0.23). Here k is in the reciprocal axes of the conventional cell."]}, "run_times": {"this_calculation": ["r²SCAN+D4 single point, 9 runs (spin-polarised): from 6 s (20 atoms, 32 k-points, light settings) to 14 s (10 atoms, 4×4×4 k-mesh, light settings) on 4 vCPUs, summing to 95 s.", "r²SCAN+D4 single point, 2 runs (10 atoms, 432 k-points, spin-polarised): 8 to 12 s each on 16 vCPUs.", "r²SCAN+D4 relaxation, 2 runs (10 atoms, 98 k-points, spin-polarised): 26 s (10 steps) and 28 s (7 steps) on 16 vCPUs.", "r²SCAN+D4 single point with band energies, 3 runs (10 atoms, 432 k-points, spin-polarised): from 12 s (bands at 92 k-points) to 23 s (bands at 60 k-points) on 16 vCPUs, summing to 50 s.", "Together these used 39 vCPU-minutes."]}}